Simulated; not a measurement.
{"formula": "Ge", "space_group": "P6_3/mmc", "property": "point defect", "of": {"defect": "interstitial Li"}, "method": {"name": "r²SCAN supercell at one k-point, searched from several starting structures in PBEsol, corrected for its size, and set against HSE06's band edges", "program": "VASP 6.6.1, with our DFT code for the band edges and the permittivity, and pydefect 0.10.1 for the correction", "known_error": "This sort of defect wasn't checked systematically, but donors' levels deeper than 0.1 eV were 0.4 eV from measured ones on average, and anion vacancies' 0.6 eV; formation energies were 0.5 eV off for Schottky and Frenkel pairs, nearly all in halides, and a like calculation of neutral oxygen vacancies was 0.8 eV off; those tests had no host whose gap r²SCAN closes."}, "caution": "Some of these results are doubtful; see the notes after them.", "values": {"host_band_gap_eV": 0.39, "stable_charges": [1, 0], "transition_levels": [{"charges": "+1/0", "above_valence_band_eV": 0.38, "below_conduction_band_eV": 0.01, "kind": "shallow donor"}], "formation_energy_with_fermi_level_at_valence_band_top_eV": {"+1": 0.44, "0": 0.82}, "formation_energy_with_fermi_level_in_mid_gap_eV": 0.63, "growth_for_these_energies": {"favours_the_defect": "most", "chemical_potentials_from_elements_at_0_K_eV": {"Li": -0.6}, "in_equilibrium_with": ["the phases into which the crystal would decompose, in its place", "solid LiGe from the Materials Project"]}}, "measured": ["Measured on Ge (Fd-3m): defect level below the conduction band 0.0093 eV (for Li, donor, interstitial, dilute limit).", "Measured on Ge (Fd-3m): defect level below the conduction band 0.0093 eV (for Li, donor, interstitial)."], "structure": {"cell": {"a": 3.996, "c": 6.603}, "sites": [["Ge", "4f", "1/3", "2/3", 0.063]], "relaxed_in": "r²SCAN", "starting_structure": "a calculated one from the Materials Project"}, "ground_state": {"method": "r²SCAN", "program": "our DFT code", "energy_above_hull_meV_per_atom": 16, "magnetic_order": "none"}, "notes_on_the_results": {"notes": ["Charges from +1 to −1 were calculated, in a supercell of 48 atoms whose images lie 10.4 Å apart. There, at one mean-value k-point, away from Γ, VASP relaxed seven defect structures with PBEsol, and then, with r²SCAN, the best at each charge that the defect held. A relaxation stops, often at its first step in the second functional, once it is predicted to gain under 4 meV more in the first or 8 meV in the second, and that gain is counted. One that runs out of steps may have up to 50 meV left. The size correction (after Kumagai and Oba) uses a static permittivity of 13.9 to 15.6 by axis, from our DFT code's perturbation theory with r²SCAN. That functional gives this crystal a direct gap of only 0.10 eV, so the permittivity is a rough one, from a coarse k-mesh that avoids the points of high symmetry.", "Aligned by the mean electrostatic potential, HSE06's valence-band top lies 0.11 eV below r²SCAN's, and its conduction-band bottom 0.17 eV above r²SCAN's, whose gap is 0.11 eV with the supercell's settings. Unless it is said below, a deep level stays put while those edges move, so its depth changes by that edge's shift.", "The level (+1/0) is shallow: no deeper state of its electron was found by a search that began in PBEsol, and a hydrogen-like model with a calculated band mass of 0.12 free-electron masses binds it by under 0.01 eV.", "At a charge of +1, it has 12 Ge at 2.66 to 3.12 Å.", "These energies put the crystal 16 meV per atom above its competing phases of other formulas, which is within the functional's error, so it is taken as level with them, which narrows the chemical potentials' range or fixes them. From its element at 0 K, whatever else that would form, it costs 0.60 eV less.", "With so narrow a gap in r²SCAN the bands are far from parabolic, so the band mass is rough, and so is a shallow level's depth. Only the nearest neighbours are listed, so longer bonds may be left out.", "The remaining notes are on the crystal's structure and ground state.", "Another structure of this formula, a measured one (COD 9011999) in space group Fd-3m, lies 15 meV per atom below the crystal.", "In r²SCAN, a gap as narrow as this crystal's is often half the real one, or less."]}, "run_times": {"this_property": ["Our DFT code, r²SCAN single point, 2 runs (4 atoms): 5 s (144 k-points) and 12 s (2,890 k-points) on 4 vCPUs (AMD EPYC).", "Our DFT code, HSE06 single point with band energies, 3 runs (4 atoms, 196 k-points): from 17 s (bands at 1 k-point) to 19 s (bands at 3 k-points) on 16 vCPUs (AMD EPYC), summing to 55 s.", "Our DFT code, r²SCAN single point with band energies (4 atoms, 320 k-points, bands at 4 k-points): 4 s on 4 vCPUs (AMD EPYC).", "Our DFT code, r²SCAN DFPT permittivity and Born charges with their ground state (4 atoms, 144 k-points): 2.2 min on 4 vCPUs (AMD EPYC).", "Our DFT code, r²SCAN DFPT Γ-point phonons with their ground state (4 atoms, 144 k-points): 3.0 min on 4 vCPUs (AMD EPYC).", "pydefect, finite-size charge corrections, 7 runs: 2 s each on 4 vCPUs (AMD EPYC), summing to 14 s.", "Its runs, timed or not, include those on the perfect crystal, and any on an element, but not those behind its hull of competing phases."]}}